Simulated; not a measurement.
{"formula": "AgIrCl6", "space_group": "C2", "property": "electric field gradients and quadrupole couplings", "method": {"name": "r²SCAN+rVV10", "program": "dft", "known_error": "These runs use the DFT code's usual PAW data, as the ground state did."}, "notes": ["The gradients are for atoms at rest. Vzz is the tensor's principal value of largest size. A coupling is the size of eQVzz/h, for the isotope's tabulated quadrupole moment Q (Stone, IAEA, INDC(NDS)-0833, 2021). A site's number counts its element's sites in the structure's order.", "Spin–orbit coupling is left out, which can move the gradients at and beside Ir. In our tests it moved some heavy elements' by next to nothing, and Bi's in Bi₂Se₃ by over half.", "The gradients are those of the magnetic state, whose order, uneven filling of the orbitals or slight distortion can give a site a gradient or an asymmetry that the structure's symmetry forbids. Where it makes a site's atoms differ, the largest is given. An NQR line leaves out the hyperfine field of that order, which would split it.", "The gradient at Ir depends on how its open d shell is filled, which spin–orbit coupling, left out here, can change. In our tests on four salts of Fe with nearly degenerate d orbitals, the splittings were mostly 1.6 to 3 times too large.", "The remaining notes are on the crystal's structure and ground state.", "Without a U, the gap in r²SCAN+rVV10 of a compound with moments on an open d shell can be several times too narrow.", "With spin–orbit coupling a gap in r²SCAN+rVV10 is usually too narrow, so it needn't be nearer the real one than the gap without.", "The magnetic orders were compared without spin–orbit coupling, which is strong on Ir, and can change which is lowest.", "r²SCAN+rVV10 can choose the wrong magnetic order, or give one to a crystal that really has none."], "caution": "Some of these results are doubtful; see the notes after them.", "values": {"sites": {"Ag": {"Vzz_1e21_V_per_m2": 1.15, "asymmetry": 0.52}, "Ir": {"Vzz_1e21_V_per_m2": 3.0, "asymmetry": 0.56, "Vzz_axis": "at 50° to its shortest bond (to Cl)", "isotope": "191Ir", "quadrupole_coupling_size_MHz": 59.2, "highest_NQR_line_MHz": 31.1}, "Cl1": {"Vzz_1e21_V_per_m2": -18.1, "asymmetry": 0.9, "isotope": "35Cl", "quadrupole_coupling_size_MHz": 35.7, "highest_NQR_line_MHz": 20.1}, "Cl2": {"Vzz_1e21_V_per_m2": -18.1, "asymmetry": 0.87, "isotope": "35Cl", "quadrupole_coupling_size_MHz": 35.7, "highest_NQR_line_MHz": 20.0}, "Cl3": {"Vzz_1e21_V_per_m2": -17.9, "asymmetry": 0.96, "isotope": "35Cl", "quadrupole_coupling_size_MHz": 35.3, "highest_NQR_line_MHz": 20.2}}}, "structure": {"cell": {"a": 6.274, "b": 10.861, "c": 5.925, "beta": 110.98}, "sites": [["Ag", "2a", 0, 0, 0], ["Ir", "2a", 0, 0.3326, 0], ["Cl", "4c", 0.2328, 0.1819, 0.2438], ["Cl", "4c", 0.2253, 0.3308, 0.7645], ["Cl", "4c", 0.229, 0.4848, 0.2421]], "relaxed_in": "r²SCAN+rVV10", "starting_structure": "a guess, made by putting other elements into another crystal's structure, and relaxing or resizing it with learned potentials"}, "ground_state": {"method": "r²SCAN+rVV10", "program": "dft", "energy_above_hull_meV_per_atom": 0, "magnetic_order": "antiferromagnetic"}, "notes_on_the_results": {"notes": ["By Löwdin's projections in the DFT code, Ir's d orbitals hold 7.42 electrons, and dxy + dx²−y² − (dxz + dyz)/2 − dz² is +0.02, with z along the axis of Vzz. These counts move charge from anions to cations, so they compare only between sites with like neighbours, and to about 0.03 electron. A positive imbalance makes Vzz more positive, but uneven p orbitals, which aren't counted, often outweigh it.", "The gradient at Ir is less sure than the known error says.", "Where the asymmetry is near 1, Vzz's sign and axis say little."]}, "run_times": {"this_property": ["r²SCAN+rVV10 single point with electric field gradients (16 atoms, 320 k-points, spin-polarised): 57 s on 16 vCPUs (Intel Xeon).", "r²SCAN+rVV10 single point (16 atoms, 320 k-points, spin-polarised): 59 s on 16 vCPUs (AMD EPYC).", "Together these used 31 vCPU-minutes."]}}